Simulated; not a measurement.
{"formula": "TaTe4", "space_group": "P4/mcc", "property": "phonon spectrum", "method": {"name": "harmonic phonons by finite displacements in r²SCAN+rVV10", "program": "Our DFT code for the forces and phonopy 4.13 for the interpolation, with our own scripts for the force constants and sums", "known_error": "In our tests of r²SCAN, 11 of 136 crystals with a measured structure had an imaginary mode, and in 7 crystals whose lowest mode was at 20i to 73i cm⁻¹, VASP's lay within 9 cm⁻¹ of it."}, "notes": ["The force constants are from frozen waves at 6 distinct wavevectors, on a superlattice that is at least 13 Å across.", "The electrons are smeared by 0.15 eV, which weakens any anomaly that comes from the Fermi surface.", "The zone's boundary is listed only where a wave doubles the cell.", "In a metal an imaginary mode can depend on the functional: in our test on a compound without moments, one of about 70i cm⁻¹ in r²SCAN was a real 75 in PBEsol.", "The k-points can move a metal's low modes far: in our tests a denser mesh raised one by half in one metal, and made a large imaginary one real in another.", "The dispersion's lines are in the reciprocal axes of the conventional cell, and run from Γ up to the wave that doubles the primitive cell. A point with * is interpolated, which is least sure for the lowest branches, and can make a real mode imaginary.", "A negative frequency is an imaginary one.", "The values leave out spin–orbit coupling.", "The remaining notes are on the crystal's structure and ground state.", "A real form can lie above another if it is made at high pressure or temperature. DFT can also misrank two forms, as r²SCAN puts rutile above anatase, and hcp Co above bcc."], "caution": "Some of these results are doubtful; see the notes after them.", "values": {"has_imaginary_modes": true, "most_imaginary_frequency_cm-1": -64, "most_imaginary_at": "A", "highest_frequency_cm-1": 183, "optical_frequencies_at_gamma_cm-1": [50, 71, 71, 86, 86, 92, 92, 102, 104, 105, 106, 110, 110, 113, 130, 130, 131, 134, 149, 154, 155, 155, 156, 165, 165, 179, 179], "frequencies_at_zone_boundary_cm-1": {"A": [-64, -64, 58, 58, 61, 61, 66, 66, 66, 66, 104, 104, 113, 113, 113, 113, 123, 123, 124, 124, 147, 147, 147, 147, 152, 152, 169, 169, 169, 169], "R": [-44, -44, 56, 56, 62, 62, 67, 67, 87, 87, 103, 103, 107, 107, 112, 112, 120, 120, 122, 122, 145, 145, 151, 151, 154, 154, 172, 172, 173, 173], "X": [20, 36, 48, 53, 63, 76, 77, 83, 87, 89, 103, 103, 104, 108, 112, 112, 113, 118, 135, 137, 143, 146, 155, 156, 159, 160, 164, 164, 177, 183], "M": [21, 31, 60, 60, 63, 66, 69, 71, 87, 87, 94, 94, 107, 110, 114, 115, 115, 122, 138, 141, 141, 146, 153, 153, 160, 162, 162, 162, 177, 177], "Z": [26, 26, 40, 40, 40, 40, 95, 95, 95, 95, 95, 95, 104, 104, 118, 118, 121, 121, 121, 121, 127, 127, 155, 155, 155, 155, 174, 174, 174, 174]}, "dispersion_cm-1": {"(ζ, 0, 0)": {"ζ = 0": [0, 0, 0, 50, 71, 71, 86, 86, 92, 92, 102, 104, 105, 106, 110, 110, 113, 130, 130, 131, 134, 149, 154, 155, 155, 156, 165, 165, 179, 179], "ζ = 1/4*": [14, 22, 37, 49, 71, 74, 79, 81, 89, 90, 103, 104, 105, 106, 111, 112, 119, 119, 133, 133, 140, 150, 152, 156, 157, 158, 165, 165, 178, 181], "ζ = 1/2": [20, 36, 48, 53, 63, 76, 77, 83, 87, 89, 103, 103, 104, 108, 112, 112, 113, 118, 135, 137, 143, 146, 155, 156, 159, 160, 164, 164, 177, 183]}, "(ζ, ζ, 0)": {"ζ = 0": [0, 0, 0, 50, 71, 71, 86, 86, 92, 92, 102, 104, 105, 106, 110, 110, 113, 130, 130, 131, 134, 149, 154, 155, 155, 156, 165, 165, 179, 179], "ζ = 1/4*": [20, 33, 46, 46, 65, 72, 75, 85, 89, 89, 99, 100, 103, 107, 112, 117, 118, 118, 135, 135, 143, 149, 152, 154, 159, 159, 164, 164, 178, 180], "ζ = 1/2": [21, 31, 60, 60, 63, 66, 69, 71, 87, 87, 94, 94, 107, 110, 114, 115, 115, 122, 138, 141, 141, 146, 153, 153, 160, 162, 162, 162, 177, 177]}, "(0, 0, ζ)": {"ζ = 0": [0, 0, 0, 50, 71, 71, 86, 86, 92, 92, 102, 104, 105, 106, 110, 110, 113, 130, 130, 131, 134, 149, 154, 155, 155, 156, 165, 165, 179, 179], "ζ = 1/4*": [18, 18, 25, 38, 61, 61, 89, 89, 95, 95, 99, 99, 104, 105, 113, 113, 117, 127, 127, 127, 131, 134, 154, 154, 155, 158, 168, 168, 178, 178], "ζ = 1/2": [26, 26, 40, 40, 40, 40, 95, 95, 95, 95, 95, 95, 104, 104, 118, 118, 121, 121, 121, 121, 127, 127, 155, 155, 155, 155, 174, 174, 174, 174]}}, "density_of_states": {"bin_width_cm-1": 10, "percent_of_modes": [0, 2, 1, 2, 3, 4, 5, 6, 6, 3, 12, 11, 6, 5, 7, 12, 6, 7, 1], "percent_imaginary": 3.0}, "mean_frequency_cm-1": null, "zero_point_energy_meV_per_atom": null, "vibrational_entropy_J_per_K_mol_atoms": null, "isochoric_heat_capacity_J_per_K_mol_atoms": null}, "structure": {"cell": {"a": 6.551, "c": 6.859}, "sites": [["Ta", "2a", 0, 0, 0.25], ["Te", "8m", 0.1419, 0.3243, 0]], "relaxed_in": "r²SCAN+rVV10", "starting_structure": "a calculated one from the Materials Project"}, "ground_state": {"method": "r²SCAN+rVV10", "program": "our DFT code", "energy_above_hull_meV_per_atom": 17, "magnetic_order": "none"}, "notes_on_the_results": {"notes": ["The imaginary modes weren't calculated again with more k-points, although too few can make one where the bands are steep.", "There are imaginary modes at 2 of the 6 wavevectors that were calculated. The lowest calculated mode is 64i cm⁻¹ at A. It has 76% of its kinetic energy on Ta and 24% on Te, and moves the atoms mostly along c. Ta moves furthest. So the crystal, as calculated, would distort at 0 K, unless zero-point motion prevents it. Heat can make such a structure stable, which harmonic phonons can't show.", "The sums over the modes don't count as values, since they need every mode to be real. With every imaginary mode, which is 3.0% of all, taken as a real one of the same size, the sums over the zone give a mean frequency of 111 cm⁻¹, a zero-point energy of 20.6 meV per atom, and at 298 K an entropy of 43.8 and a heat capacity of 24.3 J/(K·mol of atoms).", "The remaining notes are on the crystal's structure and ground state.", "The crystal lies 17 meV per atom above another structure of this formula, one from the Materials Project in space group P4/ncc."]}, "run_times": {"this_property": ["Our DFT code, r²SCAN+rVV10 single point (10 atoms, 384 k-points): 35 s on 4 vCPUs (AMD EPYC).", "Our DFT code, r²SCAN+rVV10 single point, 22 runs: from 39 s (10 atoms, 384 k-points) to 2.0 min (20 atoms, 192 k-points) on 16 vCPUs (AMD EPYC), summing to 34 min.", "phonopy, phonon spectrum and thermal properties from given force constants (10 atoms): 1 s on 4 vCPUs (Intel Xeon).", "phonopy, phonon density of states from given force constants (10 atoms): 1 s on 4 vCPUs (Intel Xeon).", "phonopy, phonon dispersion from given force constants (10 atoms): 1 s on 4 vCPUs (Intel Xeon).", "Together these used 9.1 vCPU-hours."]}}